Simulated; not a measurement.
{"step": "NH3* + Cl* → NH2* + HCl*", "face": "C54-TiSi₂(111)", "about": "Part of a network of reactions for the thermal atomic layer deposition of TiSi2 on itself. The slab was cut from the crystal at rev-vdW-DF2's lattice (a = 4.805, b = 8.267, c = 8.541 Å), and is 6.9 Å thick, with its lowest 42% of atoms held and Si outermost. In rev-vdW-DF2 it had the lowest surface energy of 26 endings of 9 low-index faces that aren't polar, each in its smallest cell, at chemical potentials midway between those of the film's equilibria with its two neighbouring solids. In rev-vdW-DF2's tests of this slab with Cl, CO and an adatom, a finer k-mesh than the energies' moved an energy of adsorption by up to 0.01 eV (1.1%), a wider cell (where the site was the same) by 0.006 eV (0.5%), and more held layers by 0.04 eV (3.5%), where the percentages are of those energies' mean size. The film is taken to be this form of the crystal, though it may grow in another, or be amorphous.", "method": "Plane-wave PAW DFT in our DFT code. rev-vdW-DF2 made the structures and vibrations, from starts that learned potentials proposed, and r²SCAN+rVV10, optB88-vdW and RPBE are single points on those structures. optB88-vdW is close kin to rev-vdW-DF2, so their agreement shows little, and RPBE has no dispersion, so it binds large fragments too weakly. A star marks what is adsorbed. Each fragment is alone in its cell on a clean face, where a film that grows is crowded and rough. Energies are electronic, with no zero-point energy unless they say so. The slab is Ti24Si48, with its lowest 30 atoms held, in a cell of 1.36 nm² by 22.5 Å, with a dipole correction. Its k-mesh is 2×2 shifted for structures and 3×3 for energies, which are extrapolated from a Gaussian smearing of 0.2 eV. Each energy had a search for lower electronic states. rev-vdW-DF2's also tested for a magnet, and the other methods have spin only where it found one. Wavenumbers are with the slab held still, so by the reduced mass the stretch of a bond to one of its atoms is too low, by up to about half where that atom is much the lighter. Reactants and products are each at their lowest found, and apart, from runs that aren't among those timed here. Atoms count as bonded within 1.22 times the sum of their covalent radii plus 0.1 Å, and hollows of different stacking aren't told apart.", "search": "The learned potential PET-MAD began 18 scans and 40 guesses with the bonds half made, and refined the lowest, which it also tried at 24 other places. Another learned potential climbed from 32 copies of the lowest tops. DFT tried 3 of the lowest paths, and a lower one may exist. Moves between sites and conformers are taken to be faster than the step. One calculator jumped between all these structures, which is the likely cause of any warning on its trajectory's energy.", "known_errors": ["Against 15 barriers of small molecules on Ru, Rh, Ir and NiAl, derived from measurements (three are those of functionals that match molecular beams, one of them RPBE), the mean absolute error was 0.41 eV (46% of the mean size) in rev-vdW-DF2, 0.50 (55%) in r²SCAN+rVV10, 0.35 (39%) in optB88-vdW and 0.16 (18%) in RPBE. On average rev-vdW-DF2 put the 7 from the gas 0.56 eV (77%) too low, the 5 splittings on the surface 0.29 eV (31%) too low and the 3 recombinations 0.28 eV (22%) too high. In rev-vdW-DF2, 29 differences between them of over 0.2 eV (0.87 on average) were 58% off, and 86% had the right sign. So rev-vdW-DF2 missed our pass mark (0.2 eV and 25%, with differences under 50% off and 85% right in sign). RPBE met it. Trends between faces are barely tested. No measured case had a halogen, a precursor or a large ligand, or was on Mo or a silicide.", "A random 162 steps were searched again on PET-MAD alone, about three times as hard and from another seed. In rev-vdW-DF2 its top was over 0.1 eV lower (about 14% of a typical barrier) in 24, and that much higher in 11. Only 10 of the lower ones were converged saddles that lead to the products, and those were at most 0.5 eV lower.", "As a test of the program alone, VASP made r²SCAN+rVV10 single points on the same structures for 1099 steps of smaller fragments without spin. Its barriers differed from our DFT code's by a mean 0.004 eV (0.6% of their mean size), and by at most 0.03."], "outcome": "The top is a saddle that was converged on DFT's forces, with a negative curvature along its mode. DFT relaxations from its two sides gave the structures before and after it. Those could stop at 0.05 eV/Å, so either may be a shelf and no true minimum.", "top_above_the_reactants_eV": {"rev-vdW-DF2": 1.03, "r²SCAN+rVV10": 1.1, "optB88-vdW": 0.97, "RPBE": 1.0, "range": "0.13 eV, 13% of their mean size (0.13 eV without RPBE)"}, "reaction_energy_eV": {"rev-vdW-DF2": 0.71, "r²SCAN+rVV10": 0.75, "optB88-vdW": 0.71, "RPBE": 0.61, "range": "0.14 eV, 20% of their mean size (0.04 eV without RPBE)", "signs": "agree"}, "rates": {"about": "By transition-state theory, at kT/h over the highest in free energy of the top and the two sides, with no tunnelling, diffusion or count of equivalent paths. Where two fragments meet, a constant is per site, and is to be multiplied by both coverages. The adsorbate's atoms vibrate harmonically on a rigid slab, with imaginary modes and those under 50 cm⁻¹ raised to that, which understates the entropy of what is loosely bound.", "°C": [200, 300, 400], "forward": {"rev-vdW-DF2_zero_point_change_to_the_top_eV": -0.15, "rev-vdW-DF2_prefactor_over_the_top_at_300_°C_per_s": "6.8e+12", "log10_rate_constant_per_s": {"rev-vdW-DF2": [3.5, 5.2, 6.3], "r²SCAN+rVV10": [2.7, 4.5, 5.7], "optB88-vdW": [4.1, 5.6, 6.7], "RPBE": [3.8, 5.4, 6.5], "range": [1.4, 1.1, 1.0], "range_without_RPBE": [1.4, 1.1, 1.0]}}, "backward": {"rev-vdW-DF2_zero_point_change_to_the_top_eV": -0.01, "rev-vdW-DF2_prefactor_over_the_top_at_300_°C_per_s": "1.1e+12", "log10_rate_constant_per_s": {"rev-vdW-DF2": [8.8, 9.4, 9.7], "r²SCAN+rVV10": [8.4, 9.0, 9.5], "optB88-vdW": [9.3, 9.8, 10.1], "RPBE": [8.0, 8.7, 9.2], "range": [1.3, 1.1, 0.9], "range_without_RPBE": [0.9, 0.8, 0.6]}}}, "in_rev-vdW-DF2": {"apart": {"NH3*": "N to 1 Ti", "Cl*": "Cl to 1 Si and 1 Ti", "HCl*": "no bond to the slab", "NH2*": "N to 1 Si and 1 Ti"}, "along_the_path": {"before": {"eV_against_the_top_on_the_structures_mesh": -0.98, "parting_N1–H4_Å": 1.05, "forming_H4–Cl5_Å": 2.18, "bonded": "N to 1 Si; Cl to 1 Ti"}, "top": {"eV_against_the_top_on_the_structures_mesh": 0.0, "parting_N1–H4_Å": 1.67, "forming_H4–Cl5_Å": 1.38, "bonded": "N to 1 Si"}, "after": {"eV_against_the_top_on_the_structures_mesh": -0.3, "parting_N1–H4_Å": 3.43, "forming_H4–Cl5_Å": 1.33, "bonded": "N to 1 Si and 1 Ti"}}, "at_the_top": {"bonds_to_the_slab_Å": {"N1–Si(s)": [1.83]}, "own_bonds_Å": {"N1–H2": 1.02, "N1–H3": 1.02, "H4–Cl5": 1.38}, "bader_charge_e": -0.76, "bader_charges_e": {"N1": -1.42, "H2": 0.38, "H3": 0.38, "H4": 0.36, "Cl5": -0.45}, "work_function_eV": {"clean": 4.68, "with_it": 4.69}, "largest_move_of_a_slab_atom_Å": 0.22, "wavenumbers_cm-1": "164i 42 61 91 184 404 479 559 743 844 873 1494 1740 3346 3448", "structure_Å": "N1 0.00 0.00 1.26; H2 -0.94 -0.24 1.57; H3 0.33 0.86 1.71; H4 0.79 -1.25 2.04; Cl5 1.49 -2.33 2.53; Si(s) 0.58 -0.43 -0.43"}}, "run_times": ["a search for a fragment's poses with the learned potential PET-MAD (76 atoms): 162 s on 16 vCPUs (AMD EPYC).", "a search for a step's saddles with the learned potential PET-MAD (77 atoms): 928 s on 16 vCPUs (Intel Xeon).", "rev-vdW-DF2 search for a saddle and its ends in our DFT code, with the learned potential PET-MAD choosing the steps, 2 runs (77 atoms): 124 to 906 s each on 16 vCPUs (AMD EPYC).", "rev-vdW-DF2 relaxation of a slab in our DFT code (72 atoms): 25 s on 16 vCPUs (AMD EPYC).", "rev-vdW-DF2 single point on a slab in our DFT code, with a search for lower electronic states, 3 runs (72 to 77 atoms): 15 to 321 s each on 16 vCPUs (AMD EPYC).", "r²SCAN+rVV10 single point on a slab in our DFT code, with a search for lower electronic states, 2 runs (72 to 77 atoms): 68 to 171 s each on 16 vCPUs (AMD EPYC).", "optB88-vdW single point on a slab in our DFT code, with a search for lower electronic states, 2 runs (72 to 77 atoms): 23 to 50 s each on 16 vCPUs (AMD EPYC).", "RPBE single point on a slab in our DFT code, with a search for lower electronic states, 2 runs (72 to 77 atoms): 31 to 46 s each on 16 vCPUs (AMD EPYC).", "searches for saddles and their ends with a learned potential, and not DFT (77 atoms): 33 s on one shared H100.", "rev-vdW-DF2 force constants of an adsorbate by finite differences in our DFT code (77 atoms): 512 s on 16 vCPUs (AMD EPYC)."]}